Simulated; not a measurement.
{"material": "amorphous In₅₆W₁₇Al₁₅Si₁₂ oxide", "nominal_atomic_percent": {"Al": 5.33, "In": 19.89, "O": 64.48, "Si": 4.26, "W": 6.04}, "how_its_cells_were_made": "The learned potential PET-MAD-S 1.6 cooled 6 melts of about 99 atoms (starting temperature 3100 to 3500 K) at 68 to 76 K/ps, with its pressure corrected to DFT's, to 45% of their starting temperature, and then to 300 K in a few ps. VASP, in r²SCAN+rVV10 without spin, then relaxed each glass's atoms and volume at 0 K. Springs kept the hot anions from pairing. So fast a quench leaves more disorder than a real glass has, and the composition may really crystallise or unmix.", "cell": "Number 4 of 6. One cell's values scatter about the glass's.", "atoms_in_the_cell": {"Al": 6, "In": 20, "O": 65, "Si": 4, "W": 6}, "structure": {"method": "A learned potential's quench, last relaxed in r²SCAN+rVV10 by our DFT code.", "cubic_cell_side_angstrom": 11.048, "positions_angstrom": {"Al": [[1.58, 6.09, 0.44], [7.26, 1.34, 8.64], [8.84, 5.54, 2.98], [3.55, 8.04, 2.17], [10.19, 3.66, 0.66], [10.42, 1.71, 3.13]], "In": [[6.62, 6.12, 5.7], [1.51, 1.33, 5.28], [8.22, 3.21, 5.5], [8.37, 9.2, 2.63], [0.63, 10.48, 7.84], [6.18, 6.91, 9.32], [2.92, 9.47, 5.47], [7.29, 4.05, 10.82], [1.84, 6.9, 7.93], [2.09, 3.72, 2.25], [5.61, 3.87, 3.72], [2.77, 8.81, 10.27], [8.96, 7.05, 0.3], [3.15, 6.4, 4.87], [9.69, 0.19, 0.15], [1.95, 0.82, 10.87], [4.06, 0.5, 8.1], [5.41, 3.9, 7.79], [10.01, 2.2, 8.6], [9.18, 0.27, 5.84]], "O": [[3.03, 0.36, 4.08], [3.76, 2.82, 3.4], [9.1, 8.19, 9.55], [2.32, 1.61, 1.71], [5.74, 4.47, 1.7], [3.92, 2.49, 7.41], [3.14, 5.11, 1.03], [1.25, 9.79, 0.43], [6.32, 8.23, 5.44], [7.04, 2.22, 0.81], [10.39, 5.4, 3.84], [6.4, 9.89, 2.32], [3.13, 7.59, 6.49], [0.43, 8.72, 2.92], [4.56, 9.9, 6.66], [2.0, 5.05, 3.84], [7.86, 5.89, 10.03], [1.11, 5.81, 6.09], [5.26, 5.33, 10.42], [10.89, 1.05, 6.77], [1.69, 8.94, 8.5], [8.43, 0.27, 2.0], [9.46, 9.66, 4.37], [8.61, 0.74, 9.56], [2.99, 4.96, 8.11], [8.94, 4.65, 1.46], [9.69, 9.58, 7.19], [6.52, 2.86, 9.17], [11.01, 7.14, 0.55], [4.96, 8.49, 10.0], [3.38, 8.24, 3.85], [2.24, 6.75, 9.98], [8.39, 6.75, 6.73], [6.65, 1.95, 3.45], [9.17, 1.78, 4.35], [0.83, 9.52, 5.44], [10.12, 3.92, 6.03], [0.2, 0.66, 9.7], [6.24, 10.95, 11.0], [4.82, 7.01, 1.5], [2.04, 7.59, 1.41], [3.99, 9.45, 1.21], [5.72, 5.9, 7.59], [0.7, 4.5, 0.81], [8.33, 1.88, 7.23], [8.54, 7.16, 2.42], [5.0, 5.68, 4.49], [4.78, 0.82, 1.99], [7.17, 8.31, 0.36], [2.52, 2.44, 9.56], [0.49, 3.63, 8.37], [2.38, 0.2, 6.84], [6.27, 3.68, 5.89], [10.79, 7.04, 7.86], [7.71, 4.9, 4.16], [0.27, 0.27, 3.66], [3.39, 10.82, 9.88], [6.12, 0.18, 8.03], [9.9, 9.33, 1.05], [7.22, 10.74, 5.63], [7.1, 8.65, 7.99], [0.6, 2.89, 3.8], [10.41, 2.0, 1.38], [9.36, 3.4, 10.2], [1.77, 3.23, 6.12]], "Si": [[0.47, 8.58, 1.27], [0.02, 9.74, 4.07], [4.74, 5.49, 0.91], [3.51, 1.3, 2.84]], "W": [[2.23, 3.38, 8.02], [0.42, 4.57, 5.02], [9.28, 7.9, 7.81], [6.33, 9.57, 6.63], [5.73, 9.36, 0.48], [6.67, 0.97, 1.97]]}}, "density": {"method": "The volume that VASP's r²SCAN+rVV10 gave after the learned potential's quench.", "known_error": "It was 4% from the measured density (root mean square) in 45 oxide glasses and dense films.", "g_per_cm3": 5.8}, "thermal_conductivity": {"method": "Calculated by the harmonic theory of Allen and Feldman, in r²SCAN+rVV10 without spin, by our plane-wave PAW DFT code. That relaxed the cell's atoms again at its volume, to 0.003 eV/Å, and found its force constants by perturbation theory, at 500 eV and Γ. They were interpolated to 4×4×4 wavevectors, with the long-ranged forces of the Born charges. A mode's diffusivity sums its couplings to the others by the heat flux, and we gave that sum's delta function a Gaussian's standard deviation of 1.1 meV, which is four spacings of the lower half of the modes. The modes have Bose–Einstein statistics, and the structure is frozen at every temperature. Anharmonicity, the long free paths of sound waves, any electrons' heat and a film's interfaces are left out.", "known_error": "It usually reads low, and it failed its check on films. For about 55 bulk oxide glasses at room temperature, it gave a median 0.8 of the measured value, and 0.65 to 1.1 for eight in ten. About a quarter of those were measured as diffusivities, which we multiplied by our own heat capacities. For 19 oxide and nitride films the median was 0.8 too, but that range was 0.5 to 1.6, and it predicted the changes between one laboratory's films no better than assuming none. In–Zn and In–Ga–Zn oxides read 0.45 to 0.75, and no oxide of Hf or Zr could be checked. Other temperatures are nearly unchecked, and the cold values can be much lower still, as Si₃N₄'s was at 100 K.", "at_300_k_w_per_m_k": 0.62, "along_x_y_and_z_at_300_k_w_per_m_k": [0.657, 0.672, 0.53], "by_temperature_w_per_m_k": {"100 K": 0.352, "150 K": 0.459, "200 K": 0.531, "250 K": 0.583, "300 K": 0.62, "400 K": 0.668, "500 K": 0.696, "600 K": 0.713}}, "dielectric_response": {"method": "Perturbation theory in r²SCAN+rVV10 by our DFT code, on a shifted 2×2×2 mesh, with the ions' part from the harmonic modes at Γ. One soft mode can dominate that part in a cell.", "known_error": "These weren't themselves checked against measurements. In 356 oxide cells both constants were a median 2% above those of a method in VASP, whose static constant erred by about 25% against measured oxides. That one was 1.6 to 1.8 times too high for five of nine films with much La or Zr, and only 0.4 to 0.6 of the four highest measured constants, those of Nb₂O₅, SrTa₂O₆, LaLuO₃ and a bismuth borate.", "electronic_dielectric_constant": 3.66, "static_dielectric_constant": 13.1, "mean_born_charges_e": {"Al": 2.86, "In": 3.34, "O": -1.99, "Si": 3.41, "W": 5.23}}, "run_times": ["r²SCAN+rVV10 relaxation, perturbation theory with a field and Allen–Feldman sums in our DFT code (101 atoms): 578 s on 16 vCPUs (AMD EPYC)."]}